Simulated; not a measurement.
{"formula": "LiPaU2S4", "space_group": "P2/m", "property": "electric field gradients and quadrupole couplings", "method": {"name": "r²SCAN", "program": "dft", "known_error": "In our tests on 74 crystals, none a known magnet or with a U, 83 quadrupole couplings lay typically 10% from the measured ones, but small ones can be far off, and in four salts with nearly degenerate d orbitals Fe's Mössbauer splittings were mostly 1.6 to 3 times too large."}, "notes": ["The gradients are for atoms at rest. Vzz is the tensor's principal value of largest size. A coupling is the size of eQVzz/h, for the isotope's tabulated quadrupole moment Q (Stone, IAEA, INDC(NDS)-0833, 2021). A site's number counts its element's sites in the structure's order.", "Spin–orbit coupling is left out, which can move the gradients at and beside Pa and U. In our tests it moved some heavy elements' by next to nothing, and Bi's in Bi₂Se₃ by over half.", "The remaining notes are on the crystal's structure and ground state.", "Few compounds of Pa have been made, so a missing competing phase is likelier than usual.", "A partly filled 5f shell has several states in r²SCAN, and a calculation can end in one that is up to 0.1 eV per atom above the lowest, with another gap and another ranking of the magnetic orders. In our tests, r²SCAN's volumes for metals with moments on uranium, plutonium or americium ran from 6% too small to 15% too large.", "The ground state's moments on protactinium and uranium are the spins alone, without the orbital moments that spin–orbit coupling brings. The real moments on protactinium and uranium, and their order, may be quite different, and in many such metals they vanish.", "DFT can miss strong correlation in the 5f bands of protactinium and uranium, so the real states at the Fermi level may be quite different.", "r²SCAN can give a metal moments that are too large, or that the real one lacks, and can choose the wrong order."], "caution": "Some of these results are doubtful; see the notes after them.", "values": {"sites": {"Li": {"Vzz_1e21_V_per_m2": 0.02}, "Pa": {"Vzz_1e21_V_per_m2": null}, "U1": {"Vzz_1e21_V_per_m2": null}, "U2": {"Vzz_1e21_V_per_m2": null}, "S1": {"Vzz_1e21_V_per_m2": 1.27, "asymmetry": 0.61, "isotope": "33S", "quadrupole_coupling_size_MHz": 2.14, "highest_NQR_line_MHz": 1.13}, "S2": {"Vzz_1e21_V_per_m2": -1.28, "asymmetry": 0.24, "isotope": "33S", "quadrupole_coupling_size_MHz": 2.14, "highest_NQR_line_MHz": 1.08}}}, "structure": {"cell": {"a": 6.843, "b": 3.908, "c": 6.689, "beta": 109.65}, "sites": [["Li", "1a", 0, 0, 0], ["Pa", "1e", 0.5, 0.5, 0], ["U", "1f", 0, 0.5, 0.5], ["U", "1g", 0.5, 0, 0.5], ["S", "2m", 0.2455, 0, 0.7601], ["S", "2n", 0.24, 0.5, 0.236]], "relaxed_in": "r²SCAN", "starting_structure": "a calculated one from the Alexandria database"}, "ground_state": {"method": "r²SCAN", "program": "dft", "energy_above_hull_meV_per_atom": 38, "magnetic_order": "antiferromagnetic", "kind_of_order_is_decided_in_this_method": false}, "notes_on_the_results": {"notes": ["In 10²¹ V/m², Vzz comes out as −1.44 (asymmetry 0.51) at Pa, −4.8 (asymmetry 0.41) at U1 and +5.05 (asymmetry 0.23) at U2. That isn't given as a value, since the f shell may be partly filled, and this calculation can't be relied on for which of its orbitals are filled.", "At S1 and S2, a coarser mesh of k-points may change the gradient by up to a quarter, or by 0.04 × 10²¹ V/m² where it is small.", "At Li the asymmetry comes out as 0.67, with Vzz towards a neighbouring S, and 7Li's coupling and highest NQR line as 0.021 and 0.011 MHz. Only Vzz is given as a value, and it shows only that the gradient is near zero, since in a metal so small a one may be mostly the k-mesh's noise.", "The gradients are those of the magnetic state, whose order, uneven filling of the orbitals or slight distortion can give a site a gradient or an asymmetry that the structure's symmetry forbids. Where it makes a site's atoms differ, the largest is given. Vzz runs from −1.44 to −1.19 at Pa and from −1.28 to −1.22 at S2. An NQR line leaves out the hyperfine field of that order, which would split it.", "The remaining notes are on the crystal's structure and ground state.", "The magnetic order is undecided, since the lowest states are too close to rank with confidence."]}, "run_times": {"this_property": ["r²SCAN single point with electric field gradients, 2 runs (32 atoms, spin-polarised): 85 s (81 k-points) and 2.3 min (160 k-points) on 16 vCPUs (AMD EPYC)."]}}